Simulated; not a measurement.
{"formula": "Ti2Pd2Cu2InAl", "space_group": "P-4m2", "property": "Bader charges", "method": {"name": "r²SCAN, with Bader's analysis of the density", "program": "our DFT code", "known_error": "In our tests on over 100 crystals, our DFT code's and VASP's mean charges of an element differed by 0.01 e in the median, and by about 0.3 e at most, in perchlorates, where our DFT code's match a calculation with all the electrons."}, "notes": ["A Bader charge is not an oxidation state: in a salt it's usually smaller, and in an alloy it also counts how the atoms share the space.", "Our own script averages the atoms' charges, and gives any maximum of the density on a bond between two like atoms of a non-metal or metalloid to those atoms.", "Electrons between the atoms, as in an electride, count as an atom's unless the density has a maximum there."], "values": {"mean_charges_e": {"Ti": 1.42, "Pd": -1.58, "Cu": -0.66, "In": 0.12, "Al": 1.51}, "mean_basin_volumes_Å3": {"Ti": 10.3, "Pd": 21.3, "Cu": 15.4, "In": 17.7, "Al": 8.1}}, "structure": {"cell": {"a": 4.351, "c": 6.323}, "sites": [["Ti", "1a", 0, 0, 0], ["Ti", "1c", 0.5, 0.5, 0.5], ["Pd", "2g", 0, 0.5, 0.2703], ["Cu", "2g", 0, 0.5, 0.7329], ["In", "1b", 0.5, 0.5, 0], ["Al", "1d", 0, 0, 0.5]], "relaxed_in": "r²SCAN", "starting_structure": "a calculated one from the Open Quantum Materials Database"}, "ground_state": {"method": "r²SCAN", "program": "our DFT code", "energy_above_hull_meV_per_atom": 2, "magnetic_order": "none"}, "run_times": {"this_property": ["Our DFT code, r²SCAN single point with Bader charges (8 atoms, 720 k-points): 39 s on 4 vCPUs (AMD EPYC)."]}}